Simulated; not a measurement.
{"material": "amorphous SiO₂/largely crystalline HfO₂ with an oxide layer of 50% Mo and 50% Pr", "family": "dipole layers between amorphous silica and largely crystalline hafnia", "design": {"dopant": "Pr", "codopant": "Mo", "share": 50}, "added_cations_1e14_per_cm2": {"Mo": 3.63, "Pr": 3.63}, "method": "Learned potentials made this structure. NEP89 quenched the two films, and PET-MAD relaxed them, and then, with every mass set to 25 u, melted the middle of the stack at 5000 K, held it at 3200 K for 4.5 ps, cooled it to 1400 K in 9 ps and then to 100 K, and relaxed it. r²SCAN in our DFT code at 500 eV (PAW, Γ point, dipole correction) then relaxed it for up to 12 steps, towards 0.12 eV/Å. Atoms tagged 0 stayed where the potentials put them, and those tagged 2 moved as one body. The undoped stacks' and crystalline oxides' values were calculated beforehand in our DFT code, with the same PAW files. A threshold shift is the vacuum step of a blank, which is the same stack with a layer of HfO₂, less this stack's. The learned potential is poor for open 4f shells, so it melted La in place of Pr, and only the DFT relaxation tells the two apart. There Pr is trivalent, with its 4f electrons held in the core, so their levels are left out of the gap.", "check_against_measurements": "This method missed its check: for six elements, differences between mean shifts were 0.32 V off, where 0.25 was allowed and predicting no change gives 0.44. That supports a large change's direction, and not its size. The other quantities are unchecked. No measured shift was compared for Mo. No measured shift was compared for Pr.", "limits": "There is no silicon channel, gate metal or fixed charge, and the layer was put at the interface by hand. The potentials have no explicit long-range electrostatics. PET-MAD's energies favour large dipoles more than r²SCAN's do, so it probably exaggerates differences between layers. The slab's free faces can set its gap. The melt's height is fixed by an assumed volume for each oxide, which the added thickness mostly repeats.", "note": "This is one small glass. Its step scatters from glass to glass by 0.6 to 1.2 V, depending on the layer, so only the mean of many is a prediction. A state's shares are as our DFT code divides it among the atoms, and another division would give other shares.", "caution": "Some of these results are doubtful; see the notes after them.", "zero_of_the_shifts": "The blank only adds HfO₂ to HfO₂, which should shift nothing, yet its vacuum step lies 0.26 ± 0.05 V from that of the stack with no layer, for an unknown cause. So the zero of these shifts is unsure by about that much, and those from the blank were mostly more negative than the measured ones.", "threshold_shift_of_all_cells_V": {"mean": -0.447, "standard_error": 0.077, "cells": 127, "mean_from_the_stack_with_no_layer": -0.185}, "r2SCAN": {"vacuum_step_hafnia_less_silica_eV": -1.11, "slab_gap_eV": 3.086, "highest_filled_state_shares": {"O": 0.95, "Si": 0.01, "Hf": 0.01, "Pr": 0.01, "Mo": 0.01}, "lowest_empty_state_shares": {"O": 0.38, "Si": 0.01, "Hf": 0.03, "Pr": 0.01, "Mo": 0.58}, "threshold_shift_V": -0.308, "largest_force_left_eV_per_angstrom": 0.067, "dopants": {"Mo": {"effective_coordination_number": 3.97, "oxygen_bond_angstrom": 1.803, "share_of_its_oxygens_on_Si": 0.22, "share_of_its_oxygens_on_Hf": 0.28}, "Pr": {"effective_coordination_number": 5.65, "oxygen_bond_angstrom": 2.425, "share_of_its_oxygens_on_Si": 0.1, "share_of_its_oxygens_on_Hf": 0.62}}, "Si_O_Si_bridges": 45, "oxygens_on_one_Si": 6, "O_O_bonds": 0}, "structure_from_the_learned_potentials": {"cell_angstrom": [10.5, 10.5, 30.0], "elements": "O O O O O O Si O O O O O Si Si O O Si O O Si O O Si Si O O O Si O Si Si O O O O O Si O O O Si O O Si Si Si O Si Si Si Si Si O O Si Si O O O O O Si O O Si O O O O O O O Hf O Hf Hf O Hf Hf Hf O Hf O O O O O O O Hf Hf O Hf Hf O O O O Hf O O O Hf O O O O Hf O O O O O Hf O O O Hf Hf Hf O Hf O O O Hf Hf O O O O O O O O O O Hf Hf O O O Hf O O O O Pr Mo Pr Mo O O O O O O O O Pr O O O Mo O O O O Pr Mo", "tags": "11011101000011110100001111110101011001101010001011111001111110011000000121112121222212212121211121221121211211122111211112222122112212222121112211111111111111111111111111", "positions_angstrom": [[9.43, 4.752, 10.472], [2.901, 0.539, 12.565], [5.738, 10.232, 6.255], [4.832, 7.246, 13.51], [1.777, 6.369, 14.394], [4.533, 1.038, 10.572], [6.43, 6.566, 7.483], [0.35, 6.394, 12.092], [1.25, 0.537, 7.368], [0.655, 1.933, 5.248], [3.642, 8.702, 6.693], [6.142, 5.999, 9.005], [6.412, 3.278, 12.773], [5.283, 7.019, 9.934], [10.073, 1.224, 9.004], [1.043, 3.386, 13.761], [0.728, 7.141, 7.884], [2.243, 1.839, 9.418], [9.621, 7.134, 5.337], [8.644, 1.46, 8.222], [10.139, 5.967, 7.641], [3.02, 0.403, 5.575], [4.707, 5.822, 12.733], [9.416, 0.541, 11.832], [8.354, 9.956, 11.181], [7.154, 8.321, 12.914], [8.712, 7.322, 10.893], [1.052, 7.336, 13.221], [0.461, 9.756, 5.142], [5.678, 8.667, 13.575], [0.999, 1.764, 8.404], [4.783, 6.146, 11.166], [2.16, 6.698, 7.232], [0.55, 7.006, 9.561], [7.142, 3.608, 11.365], [4.944, 6.432, 6.769], [1.363, 0.512, 5.751], [8.034, 2.684, 9.135], [6.272, 8.235, 10.44], [7.773, 0.113, 7.996], [3.355, 0.63, 9.555], [8.379, 9.39, 5.826], [7.578, 2.804, 13.801], [7.14, 9.61, 6.883], [4.124, 10.233, 6.632], [3.674, 7.267, 7.404], [5.304, 2.076, 12.743], [10.28, 2.947, 6.232], [10.007, 6.329, 10.683], [7.642, 8.468, 11.352], [1.945, 9.948, 11.767], [8.524, 3.336, 10.563], [9.268, 2.096, 11.357], [0.056, 8.493, 7.288], [9.87, 8.713, 5.836], [4.498, 0.785, 12.184], [0.427, 10.488, 11.676], [1.964, 8.478, 12.473], [5.771, 4.697, 13.215], [9.82, 8.077, 16.747], [9.372, 1.913, 15.598], [9.252, 5.818, 6.285], [8.962, 2.128, 6.77], [5.184, 9.884, 12.598], [8.29, 1.528, 14.469], [9.746, 4.379, 5.641], [3.961, 7.389, 8.999], [6.796, 8.162, 7.546], [7.65, 5.815, 6.69], [4.055, 0.388, 8.126], [0.745, 3.134, 7.548], [2.566, 9.869, 10.246], [5.121, 6.728, 23.328], [0.036, 4.56, 19.081], [5.154, 0.436, 19.559], [8.726, 5.818, 19.471], [5.12, 2.844, 24.801], [6.882, 8.317, 20.741], [3.37, 4.14, 24.431], [1.638, 0.549, 19.26], [1.621, 2.845, 24.803], [6.872, 9.391, 24.428], [10.371, 0.361, 23.042], [6.87, 2.89, 22.846], [5.086, 9.526, 21.008], [5.123, 8.096, 24.799], [5.12, 0.037, 24.853], [5.257, 0.359, 17.312], [3.368, 2.89, 22.846], [1.662, 5.829, 19.482], [3.371, 9.391, 24.428], [8.644, 9.53, 20.916], [6.868, 4.14, 24.431], [10.354, 3.15, 20.7], [3.324, 4.498, 19.066], [1.625, 4.318, 20.965], [3.371, 0.362, 23.039], [10.134, 1.952, 19.08], [8.618, 6.727, 23.329], [10.374, 8.141, 22.842], [3.379, 9.764, 19.005], [8.638, 1.755, 21.175], [10.371, 9.388, 24.43], [1.578, 1.765, 20.994], [3.372, 5.613, 23.042], [1.68, 7.026, 21.158], [8.393, 5.022, 17.568], [1.62, 6.726, 23.326], [10.367, 7.039, 19.337], [8.619, 7.025, 21.21], [6.906, 6.834, 19.319], [8.621, 8.095, 24.8], [8.62, 0.037, 24.858], [6.788, 3.119, 20.676], [5.101, 1.745, 21.184], [1.656, 9.571, 20.875], [10.371, 2.888, 22.849], [8.583, 0.469, 19.473], [10.408, 8.493, 20.727], [3.331, 3.173, 20.747], [5.432, 9.128, 15.107], [5.122, 1.477, 23.328], [3.372, 8.14, 22.844], [1.62, 5.286, 24.854], [5.12, 5.286, 24.855], [5.088, 5.706, 19.565], [1.62, 1.477, 23.33], [8.622, 2.846, 24.804], [8.324, 0.091, 17.309], [5.034, 4.293, 21.066], [8.617, 5.286, 24.857], [6.869, 5.613, 23.041], [10.421, 9.9, 19.072], [6.874, 8.141, 22.843], [1.62, 8.095, 24.798], [6.873, 0.365, 23.041], [1.621, 0.036, 24.856], [3.358, 8.451, 20.75], [10.37, 4.14, 24.433], [6.848, 1.682, 19.273], [5.131, 7.014, 21.196], [8.562, 4.275, 20.744], [8.622, 1.478, 23.332], [10.368, 5.613, 23.043], [6.401, 4.271, 18.996], [7.172, 0.482, 15.036], [3.659, 3.092, 14.673], [0.135, 10.237, 16.006], [6.684, 5.06, 16.803], [3.792, 8.129, 16.955], [6.725, 10.03, 16.628], [1.667, 6.517, 17.385], [6.16, 3.46, 16.298], [1.894, 8.758, 16.088], [3.454, 7.096, 19.223], [1.507, 1.214, 17.29], [6.708, 8.366, 17.005], [10.174, 5.542, 15.753], [6.81, 9.705, 19.217], [3.887, 2.95, 17.076], [3.269, 5.102, 12.931], [3.519, 1.84, 19.162], [2.057, 4.212, 16.225], [2.364, 4.251, 14.367], [7.018, 5.928, 15.4], [0.064, 8.084, 14.284], [9.163, 0.592, 13.445], [5.072, 5.857, 17.356], [10.385, 3.426, 16.983], [0.524, 7.034, 16.032]]}, "structure_after_r2SCAN": {"cell_angstrom": [10.5, 10.5, 30.0], "elements": "O O O O O O Si O O O O O Si Si O O Si O O Si O O Si Si O O O Si O Si Si O O O O O Si O O O Si O O Si Si Si O Si Si Si Si Si O O Si Si O O O O O Si O O Si O O O O O O O Hf O Hf Hf O Hf Hf Hf O Hf O O O O O O O Hf Hf O Hf Hf O O O O Hf O O O Hf O O O O Hf O O O O O Hf O O O Hf Hf Hf O Hf O O O Hf Hf O O O O O O O O O O Hf Hf O O O Hf O O O O Pr Mo Pr Mo O O O O O O O O Pr O O O Mo O O O O Pr Mo", "tags": "11011101000011110100001111110101011001101010001011111001111110011000000121112121222212212121211121221121211211122111211112222122112212222121112211111111111111111111111111", "positions_angstrom": [[9.31, 4.796, 10.443], [2.802, 0.592, 12.493], [5.738, 10.232, 6.255], [4.695, 7.282, 13.468], [1.69, 6.552, 14.316], [4.515, 0.996, 10.567], [6.43, 6.566, 7.483], [0.272, 6.42, 12.048], [1.25, 0.537, 7.368], [0.655, 1.933, 5.248], [3.642, 8.702, 6.693], [6.142, 5.999, 9.005], [6.263, 3.327, 12.725], [5.275, 7.025, 9.928], [10.071, 1.235, 9.007], [0.663, 3.734, 13.553], [0.728, 7.141, 7.884], [2.258, 1.885, 9.39], [9.621, 7.134, 5.337], [8.644, 1.46, 8.222], [10.139, 5.967, 7.641], [3.02, 0.403, 5.575], [4.564, 5.868, 12.689], [9.311, 0.596, 11.838], [8.251, 9.998, 11.214], [7.044, 8.354, 12.943], [8.64, 7.374, 10.9], [0.951, 7.434, 13.117], [0.461, 9.756, 5.142], [5.563, 8.681, 13.616], [0.999, 1.764, 8.404], [4.753, 6.14, 11.131], [2.16, 6.698, 7.232], [0.488, 7.033, 9.55], [7.012, 3.63, 11.318], [4.944, 6.432, 6.769], [1.363, 0.512, 5.751], [7.995, 2.684, 9.108], [6.216, 8.262, 10.446], [7.773, 0.113, 7.996], [3.335, 0.649, 9.536], [8.379, 9.39, 5.826], [7.42, 2.906, 13.782], [7.14, 9.61, 6.883], [4.124, 10.233, 6.632], [3.674, 7.267, 7.404], [5.177, 2.109, 12.737], [10.28, 2.947, 6.232], [9.917, 6.364, 10.658], [7.561, 8.503, 11.388], [1.841, 10.012, 11.696], [8.419, 3.374, 10.541], [9.159, 2.142, 11.342], [0.056, 8.493, 7.288], [9.87, 8.713, 5.836], [4.411, 0.798, 12.18], [0.324, 10.559, 11.663], [1.886, 8.532, 12.355], [5.579, 4.71, 13.186], [9.674, 8.433, 16.655], [9.265, 2.15, 15.515], [9.252, 5.818, 6.285], [8.962, 2.128, 6.77], [5.078, 9.917, 12.66], [8.179, 1.657, 14.436], [9.746, 4.379, 5.641], [3.961, 7.389, 8.999], [6.796, 8.162, 7.546], [7.65, 5.815, 6.69], [4.055, 0.388, 8.126], [0.745, 3.134, 7.548], [2.458, 9.925, 10.177], [4.928, 7.193, 23.192], [-0.17, 4.966, 18.918], [4.969, 0.84, 19.404], [8.502, 6.214, 19.308], [4.927, 3.309, 24.665], [6.709, 8.744, 20.592], [3.177, 4.605, 24.295], [1.479, 0.961, 19.252], [1.428, 3.309, 24.668], [6.678, 9.856, 24.293], [10.178, 0.826, 22.907], [6.677, 3.355, 22.711], [4.93, 9.958, 20.844], [4.93, 8.561, 24.663], [4.927, 0.501, 24.717], [5.006, 0.412, 17.201], [3.175, 3.354, 22.71], [1.47, 6.245, 19.297], [3.177, 9.855, 24.293], [8.456, 9.967, 20.749], [6.675, 4.605, 24.295], [10.174, 3.608, 20.566], [3.155, 4.898, 18.911], [1.438, 4.76, 20.806], [3.177, 0.827, 22.903], [9.979, 2.354, 18.968], [8.425, 7.191, 23.193], [10.181, 8.606, 22.707], [3.146, 10.161, 18.927], [8.445, 2.217, 21.048], [10.178, 9.853, 24.294], [1.392, 2.216, 20.915], [3.178, 6.078, 22.906], [1.48, 7.465, 20.999], [8.151, 5.349, 17.411], [1.427, 7.191, 23.191], [10.154, 7.437, 19.19], [8.435, 7.465, 21.065], [6.715, 7.284, 19.199], [8.428, 8.56, 24.664], [8.427, 0.502, 24.722], [6.602, 3.546, 20.559], [4.932, 2.184, 21.047], [1.449, 10.006, 20.81], [10.178, 3.353, 22.713], [8.43, 0.935, 19.362], [10.215, 8.886, 20.579], [3.16, 3.619, 20.608], [5.287, 9.132, 15.149], [4.928, 1.942, 23.192], [3.178, 8.604, 22.708], [1.427, 5.751, 24.718], [4.927, 5.751, 24.72], [4.885, 6.137, 19.444], [1.427, 1.941, 23.195], [8.429, 3.31, 24.668], [8.233, 0.545, 17.303], [4.839, 4.736, 20.951], [8.424, 5.751, 24.721], [6.676, 6.077, 22.905], [10.295, 10.295, 18.908], [6.681, 8.606, 22.707], [1.427, 8.56, 24.662], [6.68, 0.829, 22.905], [1.428, 0.5, 24.72], [3.163, 8.866, 20.622], [10.176, 4.605, 24.297], [6.667, 2.087, 19.147], [4.931, 7.459, 21.059], [8.39, 4.72, 20.631], [8.429, 1.942, 23.196], [10.175, 6.077, 22.907], [6.29, 4.755, 18.938], [7.078, 0.615, 15.064], [3.198, 3.118, 14.5], [-0.027, 10.623, 16.217], [6.388, 5.367, 16.707], [3.588, 8.58, 16.844], [6.683, 10.251, 16.694], [1.513, 6.876, 17.227], [5.676, 3.782, 16.37], [1.675, 9.096, 15.867], [3.258, 7.513, 19.096], [1.463, 1.59, 17.244], [7.013, 8.608, 16.82], [9.965, 5.912, 15.62], [6.627, 10.076, 18.968], [3.407, 3.065, 16.872], [3.089, 5.202, 12.808], [3.339, 2.212, 19.091], [1.742, 4.46, 16.067], [2.055, 4.437, 14.19], [6.76, 6.029, 15.209], [-0.094, 8.216, 14.091], [9.041, 0.691, 13.444], [4.961, 6.408, 17.264], [10.051, 3.891, 16.816], [0.343, 7.404, 15.874]]}, "notes_on_the_results": {"known_limit": "Where our DFT code holds a lanthanide's 4f shell in the core, it uses pslibrary's PAW files with an added f projector. That projector was set by agreement with VASP, so a repeat in VASP isn't wholly independent. "}, "run_times": ["melt and quench of 2 cells with the learned potential PET-MAD, 64 runs (170 atoms): 4,188 to 8,327 s each on 4 vCPUs (AMD EPYC).", "r²SCAN relaxation in our DFT code, 128 runs (170 atoms): 178 to 1,289 s each on 16 vCPUs (AMD EPYC, Intel Xeon).", "HSE06 single point in our DFT code, 4 runs (170 atoms): 519 to 1,327 s each on 16 vCPUs (AMD EPYC, Intel Xeon)."]}